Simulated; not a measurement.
{"formula": "KCuZrS3", "space_group": "Cmcm", "property": "point defect", "of": {"defect": "K vacancy"}, "method": {"name": "HSE06 supercell at one k-point, with the atoms held where r²SCAN left them after a search in PBEsol, and corrected for its size", "program": "VASP 6.6.1, with our DFT code for the band gap and the permittivities, and pydefect 0.10.1 for the correction"}, "notes": ["Charges from +1 to −1 were calculated, in a supercell of 60 atoms whose images lie 9.8 Å apart. There, at one mean-value k-point, away from Γ, VASP relaxed five defect structures with PBEsol, and then, with r²SCAN, the best at each charge that the defect held. A relaxation stops, often at its first step in the second functional, once it is predicted to gain under 4 meV more in the first or 8 meV in the second, and that gain is counted. One that runs out of steps may have up to 50 meV left. The size correction (after Kumagai and Oba) uses a static permittivity of 7 to 56 by axis.", "A shallow level's depth isn't the hybrid's own, since the model takes its mass and permittivity from the study in r²SCAN.", "The remaining notes are on the crystal's structure and ground state.", "r²SCAN puts Cu's and Ag's filled d levels too high, so such a compound's gap is typically 0.6 to 1.1 eV too narrow, and can close."], "caution": "Some of these results are doubtful; see the notes after them.", "structure": {"cell": {"a": 3.753, "b": 14.108, "c": 9.807}, "sites": [["K", "4c", 0, 0.2557, 0.25], ["Cu", "4c", 0, 0.5342, 0.25], ["Zr", "4a", 0, 0, 0], ["S", "4c", 0, 0.9368, 0.25], ["S", "8f", 0, 0.379, 0.5544]], "relaxed_in": "r²SCAN", "starting_structure": "a calculated one from the Materials Project"}, "values": {"host_band_gap_eV": 1.49, "stable_charges": [0, -1], "transition_levels": [{"charges": "0/-1", "above_valence_band_eV": 0.01, "below_conduction_band_eV": 1.48, "kind": "shallow acceptor"}]}, "ground_state": {"method": "r²SCAN", "program": "our DFT code", "energy_above_hull_meV_per_atom": 0, "magnetic_order": "none"}, "notes_on_the_results": {"notes": ["VASP then ran HSE06 on two of the defect's structures and on the perfect cell, with the atoms held. Those are the states that were stable in r²SCAN or might become so, and the hybrid hasn't tested any other charge. The valence-band top is the perfect cell's highest level, moved by r²SCAN's step from its k-point to the true top, and the gap of 1.5 eV is HSE06's by our DFT code.", "As the Fermi level rises through the gap, the defect's charge goes from 0 to −1. (0/−1) is shallow: no deeper state of its hole was found, and a hydrogen-like model with a calculated band mass of 0.61 free-electron masses binds it by roughly 0.012 eV. No positive state was found to be stable in the gap.", "Counting from the valence-band top, the study from r²SCAN's energies, in the same gap, has (0/−1) shallow, about 0.012 eV from the valence-band top by a hydrogen-like model.", "At a charge of −1, its 8 nearest S (at first 3.17 to 3.46 Å away) move about 0.05 Å outwards, its 2 nearest Cu (at first 3.65 Å away) move by under 0.05 Å on average, and its 2 nearest K (at first 3.75 Å away) move about 0.25 Å inwards.", "In HSE06 some of the charge is in a band at a charge of 0, so that state is left out.", "These further numbers aren't settled. A state at a charge of 0 isn't counted, since some of the charge is in a band. If it is counted, then by HSE06's own states, at 0 and −1, (0/−1) lies 0.05 eV above the valence-band top. The energy of so spread a hole depends on the cell. At its one k-point, the perfect crystal's highest filled level lies 0.12 eV below the valence-band top, and the hole gains up to 0.10 eV by exchange with itself."], "on_the_method": {"known_error": "This sort of defect wasn't checked systematically, but donors' levels deeper than 0.1 eV were 0.3 eV from measured ones on average, and anion vacancies' 0.5 eV."}}, "run_times": {"this_property": ["Our DFT code, r²SCAN single point (12 atoms, 48 k-points): 14 s on 4 vCPUs (Intel Xeon Platinum 8375C).", "Our DFT code, HSE06 single point with band energies (12 atoms, 81 k-points, bands at 2 k-points): 2.0 min on 16 vCPUs (Intel Xeon).", "Our DFT code, r²SCAN single point with band energies (12 atoms, 80 k-points, bands at 4 k-points): 18 s on 4 vCPUs (Intel Xeon).", "Our DFT code, r²SCAN DFPT Γ-point phonons, permittivity and Born charges with their ground state (12 atoms, 120 k-points, 675-point k-mesh for the density and further k-points of its own for the field's response): 2.8 min on 16 vCPUs (AMD EPYC).", "pydefect, finite-size charge corrections, 5 runs: 2 to 3 s each on 4 vCPUs, summing to 14 s.", "Its runs, timed or not, include those on the perfect crystal, and the semilocal search for the defect's structures."]}}